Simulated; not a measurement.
{"material": "Fe(110) on Ga₂O₃(100) (β-gallia structure)", "family": "metal films on oxides and halides", "design": {"metal": "Fe(110)", "substrate": "Ga2O3(100)"}, "interface": "Fe(110) on Ga₂O₃(100) (β-gallia structure)", "metal_structure": "bcc", "model": "A clean film on a clean face, at 0 K. It is strained to a common cell with at least six of its atoms to a layer, and never to a smaller one or a multiple of that, even where the two lattices match, so it usually meets the face at many different sites. The work of adhesion is the work to part them, or twice the metal's surface energy if that is less. The contact angle follows from it by the Young–Dupré equation.", "method": "r²SCAN+rVV10 with PAW at 450 eV, in the DFT code. The learned potential PET-MAD searched for the face's reconstruction and the film's placing, and DFT relaxed the lowest that it found, with the ceramic's lower half held and the film's outer layers rigid. There is no dipole correction. Each material's crystal and surface energy, and an insulator's band edges, were calculated once beforehand, and aren't among this design's timed runs.", "check_against_measurements": {"summary": "The work of adhesion was compared with published wetting, mostly read at second hand (Harding 1970, Ogino 1973, Li 1992, Gladkikh 2015, and others). Nearly all is of liquid drops, whose works were divided by 0.78, the median ratio of the liquids' measured tensions to the calculated surface energies. On 46 pairs, changes were 0.73 J/m² off, against 0.84 for predicting none, but changes of substrate alone were no better than predicting none, and Fe, Co and Ni on silica came out about 1 J/m² too low. So the least change is supported only for a change of metal. A single contact angle, fitted to all pairs, does better, at 0.60. Pairs that reacted in the laboratory were left out, though some are allowed here, such as Ti on MgO. The angle was not scored, and the height and the barrier are unchecked. Three pairs that were found later, on Y₂O₃ and BaTiO₃, were missed by 0.4 to 0.6 J/m², and leave those figures nearly as they are. Only 16 of the listed crystals were compared, so the rest are unchecked, as are films of Sb, Bi and compounds.", "properties": {"work of adhesion": {"bar": "missed, with an error in a change of 0.73 J/m² where at most 0.45 was allowed, and 73% of signs right where 80% were needed", "least_change_taken_as_resolved": "0.8 J/m²"}}, "failed": {"a work of adhesion's change between two substrates": "an error in a change of 0.68 J/m², against a bar of 0.45 and 0.60 for predicting no change"}}, "warnings": ["A barrier below about 1 eV may be no barrier at all, since r²SCAN's Fermi level stops near its own conduction edge, which lies up to 0.8 eV below HSE06's.", "PET-MAD has no spin and distorts iron films, so this placing is little better than random. A defect left in the film can lower the work by about 0.25 J/m².", "The pair was screened for reactions by a potential with no spin, which can miss this metal's."], "work_of_adhesion_J_per_m2": 1.19, "work_to_part_J_per_m2": 1.19, "work_to_part_before_sides_relax_J_per_m2": 1.86, "work_to_part_by_PET_MAD_J_per_m2": 1.32, "given_back_as_sides_relax_J_per_m2": {"film": 0.14, "ceramic": 0.53}, "contact_angle_degrees": 125, "metal_surface_energy_J_per_m2": 2.84, "ceramic_surface_energy_mean_of_both_faces_J_per_m2": 0.88, "first_layer_above_highest_ceramic_atom_angstrom": 2.16, "first_layer_to_nearest_ceramic_atom": {"Fe–O": {"least_angstrom": 2.08, "mean_angstrom": 2.45, "film_atoms": 12, "film_atoms_near_the_least": 8, "near_means_within_angstrom": 0.35}, "Fe–Ga": {"least_angstrom": 2.55, "mean_angstrom": 2.9, "film_atoms": 12, "film_atoms_near_the_least": 6, "near_means_within_angstrom": 0.35}}, "in_the_top_angstrom_of_a_cell_of_the_bare_face": "2 O and 2 Ga", "area_angstrom2": 70.3, "film_principal_strains": [0.0149, 0.0015], "angle_as_laid_between_film_shortest_in_plane_bond_and_face_shortest_repeat_degrees": 35.6, "k_mesh": [4, 2, 1], "electron_barrier_with_HSE06_edges_eV": 0.33, "ceramic_HSE06_gap_on_its_mesh_eV": 4.26, "barrier_range_over_the_middle_atoms_eV": 0.66, "barrier_definition": "The bulk's HSE06 conduction edge, lined up on the electrostatic potential at the slab's middle atoms, less the slab's r²SCAN+rVV10 Fermi level. The range is the span of those atoms' line-ups. That span is between single sites of a thin, relaxed slab, and isn't the mean's error. In 173 test designs the innermost atoms alone moved the mean by at most about 0.25 eV.", "bulk_HSE06_and_r2SCAN_edges_seconds_on_16_CPUs": 66, "crystals": ["Ga₂O₃ is indexed in C2/m, with a = 12.210 Å, b = 3.032 Å, c = 5.794 Å, β = 103.8°, as DFT relaxed it."], "structure_relaxed_by_PET_MAD": {"cell_angstrom": [[0.0, 5.794, 0.0], [-12.129, 0.0, 0.0], [0.0, 0.0, 28.703]], "elements": ["O", "O", "O", "O", "O", "O", "O", "O", "Ga", "Ga", "Ga", "Ga", "Ga", "Ga", "Ga", "Ga", "O", "O", "O", "O", "O", "O", "O", "O", "Ga", "Ga", "Ga", "Ga", "Ga", "Ga", "Ga", "Ga", "O", "O", "O", "O", "O", "O", "O", "O", "O", "O", "O", "O", "O", "O", "O", "O", "Ga", "Ga", "Ga", "Ga", "Ga", "Ga", "Ga", "Ga", "O", "O", "O", "O", "O", "O", "O", "O", "Ga", "Ga", "Ga", "Ga", "Ga", "Ga", "Ga", "Ga", "O", "O", "O", "O", "O", "O", "O", "O", "Fe", "Fe", "Fe", "Fe", "Fe", "Fe", "Fe", "Fe", "Fe", "Fe", "Fe", "Fe", "Fe", "Fe", "Fe", "Fe", "Fe", "Fe", "Fe", "Fe", "Fe", "Fe", "Fe", "Fe", "Fe", "Fe", "Fe", "Fe", "Fe", "Fe", "Fe", "Fe", "Fe", "Fe", "Fe", "Fe", "Fe", "Fe", "Fe", "Fe", "Fe", "Fe", "Fe", "Fe", "Fe", "Fe", "Fe", "Fe"], "positions_angstrom": [[-9.098, 5.622, 5.5], [-6.066, 5.622, 5.5], [-3.034, 5.622, 5.5], [-0.001, 5.622, 5.5], [-9.095, 3.113, 5.521], [-6.063, 3.113, 5.521], [-3.031, 3.113, 5.521], [-12.127, 3.113, 5.521], [-7.582, 4.37, 5.765], [-4.549, 4.37, 5.765], [-1.517, 4.37, 5.765], [-10.614, 4.37, 5.765], [-9.096, 1.465, 6.404], [-6.063, 1.465, 6.404], [-3.031, 1.465, 6.404], [-12.128, 1.465, 6.404], [-7.58, 1.456, 7.475], [-4.548, 1.456, 7.475], [-1.515, 1.456, 7.475], [-10.612, 1.456, 7.475], [-7.58, 4.403, 7.658], [-4.548, 4.403, 7.658], [-1.515, 4.403, 7.658], [-10.612, 4.403, 7.658], [-9.096, 4.366, 8.669], [-6.064, 4.366, 8.669], [-3.032, 4.366, 8.669], [-12.128, 4.366, 8.669], [-7.581, 1.556, 9.451], [-4.548, 1.556, 9.451], [-1.516, 1.556, 9.451], [-10.613, 1.556, 9.451], [-9.097, 2.764, 9.529], [-6.064, 2.764, 9.529], [-3.032, 2.764, 9.529], [0.0, 2.764, 9.529], [-9.097, 0.158, 9.618], [-6.064, 0.158, 9.618], [-3.032, 0.158, 9.618], [0.0, 0.158, 9.618], [-7.588, 1.304, 11.485], [-4.539, 1.353, 11.49], [-1.521, 1.355, 11.5], [-10.604, 1.307, 11.48], [-7.581, 4.485, 11.606], [-4.54, 4.529, 11.556], [-1.527, 4.539, 11.568], [-10.603, 4.483, 11.576], [-9.097, 5.701, 11.595], [-6.064, 5.721, 11.586], [-3.036, 5.759, 11.598], [0.008, 5.718, 11.584], [-7.587, 2.872, 12.474], [-4.533, 2.942, 12.454], [-1.529, 2.946, 12.459], [-10.6, 2.877, 12.46], [-9.1, 2.775, 13.568], [-6.052, 2.858, 13.522], [-3.035, 3.014, 13.568], [-12.126, 2.93, 13.516], [-9.104, -0.044, 13.574], [-6.051, 0.048, 13.528], [-3.043, 0.133, 13.567], [0.017, 0.049, 13.523], [-7.56, -0.116, 14.538], [-4.562, 0.162, 14.578], [-1.497, 0.159, 14.532], [-10.628, -0.118, 14.574], [-9.109, 2.696, 15.517], [-6.076, 2.86, 15.448], [-3.038, 3.14, 15.516], [-0.016, 2.967, 15.44], [-7.612, 4.067, 15.459], [-4.668, 4.382, 15.541], [-1.38, 4.466, 15.61], [-10.557, 4.117, 15.61], [-7.44, 1.363, 15.633], [-4.484, 1.71, 15.635], [-1.549, 1.76, 15.472], [-10.733, 1.446, 15.555], [-13.17, 5.125, 17.634], [-15.38, 6.245, 17.612], [-9.318, 5.397, 17.616], [-11.192, 6.895, 17.503], [-13.505, 7.718, 17.448], [-15.095, 3.695, 17.894], [-5.127, 4.747, 17.498], [-7.11, 6.526, 17.634], [-9.033, 7.955, 17.896], [-11.048, 3.654, 17.654], [-4.974, 7.981, 17.664], [-7.445, 3.932, 17.442], [-12.83, 3.466, 19.28], [-14.709, 5.256, 19.439], [-8.819, 3.857, 19.348], [-10.859, 5.301, 19.309], [-12.734, 6.711, 19.329], [-14.888, 7.79, 19.347], [-4.647, 3.694, 19.422], [-6.671, 4.936, 19.326], [-8.649, 6.392, 19.439], [-10.711, 7.96, 19.423], [-4.788, 6.334, 19.31], [-6.764, 8.181, 19.284], [-13.378, 5.099, 21.184], [-15.4, 6.548, 21.184], [-9.335, 5.099, 21.184], [-11.356, 6.548, 21.184], [-13.378, 7.996, 21.184], [-15.4, 3.651, 21.184], [-5.292, 5.099, 21.184], [-7.314, 6.548, 21.184], [-9.335, 7.996, 21.184], [-11.356, 3.651, 21.184], [-5.292, 7.996, 21.184], [-7.314, 3.651, 21.184], [-13.378, 3.651, 23.203], [-15.4, 5.099, 23.203], [-9.335, 3.651, 23.203], [-11.357, 5.099, 23.203], [-13.378, 6.548, 23.203], [-15.4, 7.996, 23.203], [-5.292, 3.651, 23.203], [-7.314, 5.099, 23.203], [-9.335, 6.548, 23.203], [-11.357, 7.996, 23.203], [-5.292, 6.548, 23.203], [-7.314, 7.996, 23.203]]}, "structure_relaxed_by_DFT": {"cell_angstrom": [[0.0, 5.794, 0.0], [-12.129, 0.0, 0.0], [0.0, 0.0, 28.703]], "elements": ["O", "O", "O", "O", "O", "O", "O", "O", "Ga", "Ga", "Ga", "Ga", "Ga", "Ga", "Ga", "Ga", "O", "O", "O", "O", "O", "O", "O", "O", "Ga", "Ga", "Ga", "Ga", "Ga", "Ga", "Ga", "Ga", "O", "O", "O", "O", "O", "O", "O", "O", "O", "O", "O", "O", "O", "O", "O", "O", "Ga", "Ga", "Ga", "Ga", "Ga", "Ga", "Ga", "Ga", "O", "O", "O", "O", "O", "O", "O", "O", "Ga", "Ga", "Ga", "Ga", "Ga", "Ga", "Ga", "Ga", "O", "O", "O", "O", "O", "O", "O", "O", "Fe", "Fe", "Fe", "Fe", "Fe", "Fe", "Fe", "Fe", "Fe", "Fe", "Fe", "Fe", "Fe", "Fe", "Fe", "Fe", "Fe", "Fe", "Fe", "Fe", "Fe", "Fe", "Fe", "Fe", "Fe", "Fe", "Fe", "Fe", "Fe", "Fe", "Fe", "Fe", "Fe", "Fe", "Fe", "Fe", "Fe", "Fe", "Fe", "Fe", "Fe", "Fe", "Fe", "Fe", "Fe", "Fe", "Fe", "Fe"], "positions_angstrom": [[-9.098, 5.622, 5.5], [-6.066, 5.622, 5.5], [-3.034, 5.622, 5.5], [-0.001, 5.622, 5.5], [-9.095, 3.113, 5.521], [-6.063, 3.113, 5.521], [-3.031, 3.113, 5.521], [-12.127, 3.113, 5.521], [-7.582, 4.37, 5.765], [-4.549, 4.37, 5.765], [-1.517, 4.37, 5.765], [-10.614, 4.37, 5.765], [-9.096, 1.465, 6.404], [-6.063, 1.465, 6.404], [-3.031, 1.465, 6.404], [-12.128, 1.465, 6.404], [-7.58, 1.456, 7.475], [-4.548, 1.456, 7.475], [-1.515, 1.456, 7.475], [-10.612, 1.456, 7.475], [-7.58, 4.403, 7.658], [-4.548, 4.403, 7.658], [-1.515, 4.403, 7.658], [-10.612, 4.403, 7.658], [-9.096, 4.366, 8.669], [-6.064, 4.366, 8.669], [-3.032, 4.366, 8.669], [-12.128, 4.366, 8.669], [-7.581, 1.556, 9.451], [-4.548, 1.556, 9.451], [-1.516, 1.556, 9.451], [-10.613, 1.556, 9.451], [-9.097, 2.764, 9.529], [-6.064, 2.764, 9.529], [-3.032, 2.764, 9.529], [0.0, 2.764, 9.529], [-9.097, 0.158, 9.618], [-6.064, 0.158, 9.618], [-3.032, 0.158, 9.618], [0.0, 0.158, 9.618], [-7.585, 1.314, 11.454], [-4.541, 1.344, 11.456], [-1.52, 1.349, 11.459], [-10.604, 1.32, 11.452], [-7.581, 4.475, 11.547], [-4.537, 4.505, 11.525], [-1.521, 4.512, 11.526], [-10.606, 4.48, 11.537], [-9.094, 5.699, 11.591], [-6.063, 5.704, 11.588], [-3.031, 5.733, 11.593], [0.007, 5.709, 11.588], [-7.592, 2.88, 12.474], [-4.527, 2.923, 12.462], [-1.53, 2.93, 12.464], [-10.595, 2.889, 12.469], [-9.096, 2.819, 13.555], [-6.055, 2.875, 13.498], [-3.03, 2.968, 13.553], [-12.128, 2.91, 13.497], [-9.094, -0.02, 13.511], [-6.054, 0.031, 13.491], [-3.03, 0.108, 13.507], [0.011, 0.06, 13.489], [-7.567, -0.092, 14.506], [-4.546, 0.094, 14.522], [-1.504, 0.132, 14.506], [-10.613, -0.054, 14.522], [-9.097, 2.838, 15.562], [-6.056, 2.887, 15.427], [-3.031, 2.991, 15.56], [0.005, 2.937, 15.426], [-7.574, 4.151, 15.516], [-4.618, 4.365, 15.57], [-1.443, 4.41, 15.556], [-10.594, 4.19, 15.534], [-7.504, 1.411, 15.575], [-4.524, 1.627, 15.564], [-1.513, 1.668, 15.544], [-10.687, 1.456, 15.59], [-13.273, 5.0, 17.546], [-15.263, 6.52, 17.86], [-9.197, 5.12, 17.874], [-11.162, 6.63, 17.569], [-13.246, 8.006, 17.734], [-15.255, 3.651, 18.019], [-5.097, 5.001, 17.568], [-7.208, 6.631, 17.548], [-9.191, 7.986, 18.022], [-11.208, 3.65, 17.782], [-5.146, 7.993, 17.787], [-7.184, 3.636, 17.728], [-13.212, 3.661, 19.778], [-15.24, 5.124, 19.833], [-9.179, 3.676, 19.839], [-11.219, 5.11, 19.73], [-13.203, 6.53, 19.711], [-15.243, 7.961, 19.837], [-5.153, 3.655, 19.789], [-7.138, 5.107, 19.713], [-9.175, 6.515, 19.837], [-11.219, 7.982, 19.788], [-5.154, 6.526, 19.729], [-7.147, 7.977, 19.778], [-13.186, 5.094, 21.8], [-15.208, 6.543, 21.8], [-9.143, 5.094, 21.8], [-11.164, 6.543, 21.8], [-13.186, 7.992, 21.8], [-15.208, 3.646, 21.8], [-5.1, 5.094, 21.8], [-7.121, 6.543, 21.8], [-9.143, 7.992, 21.8], [-11.164, 3.646, 21.8], [-5.1, 7.992, 21.8], [-7.121, 3.646, 21.8], [-13.186, 3.646, 23.819], [-15.208, 5.094, 23.819], [-9.143, 3.646, 23.819], [-11.164, 5.094, 23.819], [-13.186, 6.543, 23.819], [-15.208, 7.992, 23.819], [-5.1, 3.646, 23.819], [-7.122, 5.094, 23.819], [-9.143, 6.543, 23.819], [-11.164, 7.992, 23.819], [-5.1, 6.543, 23.819], [-7.122, 7.992, 23.819]]}, "run_times": ["search of a film's placings with PET-MAD (128 atoms): 254 s on 16 vCPUs (AMD EPYC).", "r²SCAN+rVV10 relaxation of a slab (128 atoms): 884 s on 60 vCPUs (Intel Xeon).", "r²SCAN+rVV10 relaxation of a slab, 5 runs (48 to 80 atoms): 43 to 288 s each on 16 vCPUs (AMD EPYC).", "r²SCAN+rVV10 levels of a slab (128 atoms): 117 s on 60 vCPUs (Intel Xeon)."]}